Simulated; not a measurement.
{"formula": "CsGaHP3O10", "space_group": "C2", "property": "electric field gradients and quadrupole couplings", "method": {"name": "r²SCAN", "program": "dft", "known_error": "In our tests on 74 crystals, 83 quadrupole couplings of various elements lay typically 10% from the measured ones, and within 25% four times in five, though small ones can be far off."}, "notes": ["The gradients are for atoms at rest. Vzz is the tensor's principal value of largest size. A coupling is the size of eQVzz/h, for the isotope's tabulated quadrupole moment Q (Stone, IAEA, INDC(NDS)-0833, 2021). A site's number counts its element's sites in the structure's order.", "Our tests had no ²H. Where water or a CH₃, NH₃ or NH₄ group turns, a measured coupling is an average, and can be far smaller.", "The remaining notes are on the crystal's structure and ground state.", "The gap in r²SCAN is typically 20 to 30% too narrow, by our tests."], "values": {"sites": {"Cs": {"Vzz_1e21_V_per_m2": 8.43, "asymmetry": 0.37, "isotope": "133Cs", "quadrupole_coupling_size_MHz": 0.699, "highest_NQR_line_MHz": 0.148}, "Ga": {"Vzz_1e21_V_per_m2": 2.55, "asymmetry": 0.08, "Vzz_axis": "towards a neighbouring O", "isotope": "69Ga", "quadrupole_coupling_size_MHz": 10.6, "highest_NQR_line_MHz": 5.29}, "H": {"Vzz_1e21_V_per_m2": 0.55, "asymmetry": 0.14, "isotope": "2H", "quadrupole_coupling_size_MHz": 0.038, "highest_NQR_line_MHz": 0.03}, "P1": {"Vzz_1e21_V_per_m2": -5.29, "asymmetry": 0.61}, "P2": {"Vzz_1e21_V_per_m2": 6.48, "asymmetry": 0.19}, "O1": {"Vzz_1e21_V_per_m2": 9.8, "asymmetry": 0.3, "isotope": "17O", "quadrupole_coupling_size_MHz": 6.06, "highest_NQR_line_MHz": 1.79}, "O2": {"Vzz_1e21_V_per_m2": 9.23, "asymmetry": 0.58, "isotope": "17O", "quadrupole_coupling_size_MHz": 5.71, "highest_NQR_line_MHz": 1.62}, "O3": {"Vzz_1e21_V_per_m2": 12.7, "asymmetry": 0.5, "isotope": "17O", "quadrupole_coupling_size_MHz": 7.88, "highest_NQR_line_MHz": 2.26}, "O4": {"Vzz_1e21_V_per_m2": 10.8, "asymmetry": 0.07, "isotope": "17O", "quadrupole_coupling_size_MHz": 6.7, "highest_NQR_line_MHz": 2.01}, "O5": {"Vzz_1e21_V_per_m2": 9.86, "asymmetry": 0.45, "isotope": "17O", "quadrupole_coupling_size_MHz": 6.11, "highest_NQR_line_MHz": 1.77}}}, "structure": {"cell": {"a": 9.066, "b": 8.756, "c": 6.23, "beta": 111.88}, "sites": [["Cs", "2a", 0, 0, 0], ["Ga", "2b", 0, 0.6645, 0.5], ["H", "2b", 0, 0.2541, 0.5], ["P", "2a", 0, 0.5678, 0], ["P", "4c", 0.1819, 0.3831, 0.3946], ["O", "4c", 0.0517, 0.6603, 0.8383], ["O", "4c", 0.0596, 0.2568, 0.3579], ["O", "4c", 0.1431, 0.4581, 0.1384], ["O", "4c", 0.1494, 0.8297, 0.534], ["O", "4c", 0.1658, 0.5103, 0.5495]], "relaxed_in": "r²SCAN", "starting_structure": "a measured one from the Crystallography Open Database"}, "ground_state": {"method": "r²SCAN", "program": "dft", "energy_above_hull_meV_per_atom": 0, "magnetic_order": "none"}, "notes_on_the_results": {"notes": ["By Löwdin's projections, Ga's p orbital along the axis of Vzz holds 0.41 electrons, and the two across it 0.42 each on average. These counts move charge from anions to cations, so they compare only between sites with like neighbours, and to about 0.03 electron. In our tests an imbalance of under 0.2 electron followed the gradient poorly."]}, "run_times": {"this_property": ["r²SCAN single point with electric field gradients (16 atoms, 175 k-points): 10 s on 16 vCPUs (AMD EPYC).", "r²SCAN single point (16 atoms, 175 k-points): 11 s on 16 vCPUs (AMD EPYC).", "Together these used 5.6 vCPU-minutes."]}}